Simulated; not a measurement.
{"formula": "Cd2Cl3F", "space_group": "C2/m", "property": "spin–orbit splittings at the band edges", "method": {"name": "r²SCAN with spin–orbit coupling", "program": "dft", "known_error": "In our tests on 11 semiconductors with no atom heavier than tellurium, r²SCAN's split-off energies were typically 5% under the measured ones (in Carrier and Wei, arXiv:cond-mat/0403409), while its gaps are usually too narrow, and its spin splittings have had only one test against measurement (Sakano et al., arXiv:1205.3005)."}, "notes": ["The bands, and so the gap, were made self-consistent with spin–orbit coupling, with no atom moved.", "The crystal has an inversion, which with time reversal keeps every level twofold, so no band's spins are split.", "Coordinates of k are in the reciprocal axes of the conventional cell.", "The remaining notes are on the crystal's structure and ground state.", "The gap of a halide in r²SCAN+rVV10 is typically 25 to 35% too narrow, by our tests."], "structure": {"cell": {"a": 16.012, "b": 3.751, "c": 12.647, "beta": 130.05}, "sites": [["Cd", "4i", 0.227, 0, 0.1068], ["Cd", "4i", 0.267, 0, 0.6415], ["Cl", "4i", 0.1074, 0, 0.1794], ["Cl", "4i", 0.3645, 0, 0.5331], ["Cl", "4i", 0.3775, 0, 0.0872], ["F", "4i", 0.2053, 0, 0.7584]], "relaxed_in": "r²SCAN+rVV10", "starting_structure": "a calculated one from the Alexandria database"}, "values": {"r²SCAN_gap_without_the_coupling_eV": 4.1, "r²SCAN_gap_with_the_coupling_eV": 4.1, "valence_top_at": "near k = (0.92, 0.16, −0.79)", "conduction_bottom_at": "Γ", "valence_spin_splitting_meV": 0, "valence_spin_splitting_coefficient_α_eV_Å": 0, "conduction_spin_splitting_meV": 0, "conduction_spin_splitting_coefficient_α_eV_Å": 0}, "ground_state": {"method": "r²SCAN+rVV10", "program": "dft", "energy_above_hull_meV_per_atom": 47, "magnetic_order": "none"}, "notes_on_the_results": {"notes": ["Without the coupling, neither edge is a threefold level that lies clear of the other bands, so no split-off energy is given."]}, "run_times": {"this_property": ["r²SCAN single point, 2 runs (12 atoms): 9 s (36 k-points) and 53 s (135 k-points) on 4 vCPUs (Intel Xeon).", "r²SCAN single point with band energies (12 atoms, 36 k-points, bands at 98 k-points): 15 s on 16 vCPUs (Intel Xeon).", "r²SCAN single point with band energies (12 atoms, 36 k-points, bands at 24 k-points): 13 s on 4 vCPUs (Intel Xeon).", "r²SCAN+SOC single point with band energies (12 atoms, 36 k-points, with a search for the band edges over many further k-points): 18 s on 16 vCPUs (Intel Xeon).", "Together these used 14 vCPU-minutes."]}}